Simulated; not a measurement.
{"formula": "Cu2GeSe3", "space_group": "Cc", "property": "phonon spectrum", "method": {"name": "harmonic phonons by finite displacements in r²SCAN", "program": "The DFT code for the forces and phonopy 4.13 for the interpolation, with our own scripts for the force constants and sums", "known_error": "In our tests on crystals that r²SCAN makes metals without moments, the entropy at 298 K was typically 2% from the measured one and at worst 13% too low (13 crystals), the highest optical frequency at Γ, without any longitudinal shift, typically 4% and at worst 14% (14), and the zone's boundary wasn't tested."}, "notes": ["The force constants are from frozen waves at 6 distinct wavevectors, on a superlattice that is at least 13 Å across.", "The electrons are smeared by 0.15 eV, which weakens any anomaly that comes from the Fermi surface.", "The sums over the modes are given whether or not the crystal survives to each temperature, and leave out anharmonicity, thermal expansion and the electrons' part.", "The k-points can move a metal's low modes far: in our tests a denser mesh raised one by half in one metal, and made a large imaginary one real in another.", "An instability that the Fermi surface causes between the calculated wavevectors could be missed, as could a weak one to a uniform strain.", "The Debye temperature is that of a Debye spectrum with the same mean frequency, and can lie far from the usual one, which rests on the sound waves.", "The dispersion's lines are in the reciprocal axes of the conventional cell, and run from Γ up to the wave that doubles the primitive cell. A point with * is interpolated, which is least sure for the lowest branches, and can make a real mode imaginary.", "Wavevectors q are in the reciprocal axes of the conventional cell. After ≡ comes the shortest equivalent one.", "The remaining notes are on the crystal's structure and ground state.", "r²SCAN puts Cu's and Ag's filled d levels too high, so such a compound's gap is typically 0.6 to 1.1 eV too narrow, and can close."], "caution": "Some of these results are doubtful; see the notes after them.", "structure": {"cell": {"a": 6.784, "b": 11.822, "c": 6.826, "beta": 109.16}, "sites": [["Cu", "4a", 0, 0.0842, 0], ["Cu", "4a", 0.0117, 0.2521, 0.5025], ["Ge", "4a", 0.0228, 0.4129, 0.0196], ["Se", "4a", 0.3798, 0.0847, 0.1314], ["Se", "4a", 0.3851, 0.2498, 0.6321], ["Se", "4a", 0.3931, 0.4151, 0.1281]], "relaxed_in": "r²SCAN", "starting_structure": "a measured one from the Crystallography Open Database"}, "values": {"has_imaginary_modes": false, "highest_frequency_cm-1": 279, "optical_frequencies_at_gamma_cm-1": [51, 52, 56, 64, 75, 75, 86, 90, 93, 97, 135, 140, 148, 148, 151, 171, 171, 173, 177, 185, 186, 192, 196, 196, 200, 202, 206, 209, 224, 243, 249, 272, 273], "frequencies_at_zone_boundary_cm-1": {"q = (0, 0, 1/2)": [39, 39, 43, 43, 60, 60, 78, 78, 89, 89, 92, 92, 109, 109, 140, 140, 147, 147, 171, 171, 175, 175, 187, 187, 194, 194, 200, 200, 204, 204, 218, 218, 251, 251, 272, 272], "q = (1, 0, 0) ≡ (0, 1, 0)": [42, 45, 51, 55, 59, 61, 65, 66, 76, 83, 92, 93, 107, 108, 132, 145, 149, 156, 168, 170, 178, 185, 186, 190, 193, 194, 196, 201, 201, 203, 213, 219, 250, 253, 275, 279], "q = (1/2, 1/2, 0)": [47, 50, 59, 60, 62, 68, 69, 72, 77, 86, 91, 95, 108, 110, 139, 141, 145, 149, 168, 172, 174, 175, 184, 187, 192, 196, 198, 200, 203, 207, 210, 222, 246, 255, 275, 278], "q = (1/2, 1/2, 1/2)": [50, 52, 54, 57, 61, 64, 66, 68, 73, 76, 83, 86, 116, 123, 131, 137, 145, 151, 169, 171, 178, 180, 190, 191, 194, 195, 197, 200, 202, 205, 214, 216, 253, 254, 276, 279], "q = (1, 0, 1/2) ≡ (0, 1, 1/2)": [56, 56, 59, 59, 65, 65, 74, 74, 77, 77, 88, 88, 124, 124, 131, 131, 141, 141, 173, 173, 176, 176, 190, 190, 192, 192, 199, 199, 206, 206, 217, 217, 253, 253, 275, 275]}, "dispersion_cm-1": {"(ζ, 0, 0)": {"ζ = 0": [0, 0, 0, 51, 52, 56, 64, 75, 75, 86, 90, 93, 97, 135, 140, 147, 148, 151, 171, 171, 173, 177, 185, 186, 192, 196, 196, 200, 202, 206, 209, 224, 243, 249, 271, 273], "ζ = 1/2*": [41, 49, 58, 59, 65, 66, 72, 72, 76, 87, 92, 96, 106, 125, 128, 142, 148, 149, 168, 171, 174, 175, 186, 186, 192, 196, 199, 202, 202, 204, 212, 221, 247, 255, 275, 278], "ζ = 1": [42, 45, 51, 55, 59, 61, 65, 66, 76, 83, 92, 93, 107, 108, 132, 145, 149, 156, 168, 170, 178, 185, 186, 190, 193, 194, 196, 201, 201, 203, 213, 219, 250, 253, 275, 279]}, "(0, ζ, 0)": {"ζ = 0": [0, 0, 0, 51, 52, 56, 64, 75, 75, 86, 90, 93, 97, 135, 140, 147, 148, 151, 171, 171, 173, 177, 185, 186, 192, 196, 196, 200, 202, 206, 209, 224, 243, 249, 271, 273], "ζ = 1/2*": [24, 35, 52, 56, 58, 63, 64, 69, 73, 80, 86, 87, 94, 131, 136, 146, 149, 154, 170, 170, 176, 180, 185, 190, 190, 196, 196, 200, 203, 205, 211, 223, 245, 251, 273, 276], "ζ = 1": [42, 45, 51, 55, 59, 61, 65, 66, 76, 83, 92, 93, 107, 108, 132, 145, 149, 156, 168, 170, 178, 185, 186, 190, 193, 194, 196, 201, 201, 203, 213, 219, 250, 253, 275, 279]}, "(0, 0, ζ)": {"ζ = 0": [0, 0, 0, 51, 52, 56, 64, 75, 75, 86, 90, 93, 97, 135, 140, 147, 148, 151, 171, 171, 173, 177, 185, 186, 192, 196, 196, 200, 202, 206, 209, 224, 243, 249, 271, 273], "ζ = 1/4*": [24, 24, 49, 50, 57, 60, 62, 76, 78, 89, 89, 92, 95, 137, 137, 143, 147, 148, 171, 171, 175, 176, 186, 187, 193, 195, 199, 201, 205, 205, 208, 224, 247, 250, 272, 272], "ζ = 1/2": [39, 39, 43, 43, 60, 60, 78, 78, 89, 89, 92, 92, 109, 109, 140, 140, 147, 147, 171, 171, 175, 175, 187, 187, 194, 194, 200, 200, 204, 204, 218, 218, 251, 251, 272, 272]}}, "density_of_states": {"bin_width_cm-1": 20, "percent_of_modes": [0, 1, 11, 14, 9, 2, 6, 7, 11, 15, 12, 2, 6, 6]}, "mean_frequency_cm-1": 149, "mean_frequency_by_element_cm-1": {"Cu": 122, "Ge": 181, "Se": 156}, "debye_temperature_of_the_mean_frequency_K": 285, "widest_gap_cm-1": 18, "branch_groups": [{"branches": 18, "range_cm-1": [0, 156], "kinetic_energy_percent": {"Cu": 47, "Se": 39, "Ge": 14}}, {"branches": 14, "range_cm-1": [166, 225], "kinetic_energy_percent": {"Se": 67, "Cu": 25}}, {"branches": 2, "range_cm-1": [243, 256], "kinetic_energy_percent": {"Ge": 57, "Se": 43}}, {"branches": 2, "range_cm-1": [271, 279], "kinetic_energy_percent": {"Ge": 60, "Se": 40}}], "zero_point_energy_meV_per_atom": 27.6, "vibrational_free_energy_meV_per_atom": {"50 K": 27, "100 K": 22, "200 K": -1, "298 K": -34, "600 K": -180, "1000 K": -433}, "vibrational_entropy_J_per_K_mol_atoms": {"50 K": 5.1, "100 K": 14.1, "200 K": 28.0, "298 K": 37.2, "600 K": 54.2, "1000 K": 66.8}, "isochoric_heat_capacity_J_per_K_mol_atoms": {"50 K": 8.8, "100 K": 17.0, "200 K": 22.4, "298 K": 23.7, "600 K": 24.6, "1000 K": 24.8}, "isochoric_specific_heat_at_298_K_J_per_g_K": 0.326, "mean_on_site_force_constant_N_per_m": {"Cu": 67, "Ge": 169, "Se": 133}, "rms_displacement_along_one_axis_at_298_K_Å": {"Cu": 0.13, "Ge": 0.098, "Se": 0.102}, "rms_displacement_along_one_axis_at_0_K_Å": {"Cu": 0.053, "Ge": 0.042, "Se": 0.043}, "rms_displacement_by_axis_at_298_K_Å": {"Cu": {"a": 0.13, "b": 0.128, "c": 0.132}, "Ge": {"a": 0.095, "b": 0.097, "c": 0.1}, "Se": {"a": 0.1, "b": 0.1, "c": 0.106}}}, "measured": ["Measured on Cu2GeSe3 (tetragonal): Debye temperature 168 K (300 K).", "Measured on Cu2GeSe3 (Imm2): Debye temperature 170 K.", "Measured on Cu2GeSe3 (Imm2): heat capacity 148 J/(mol K) (300 K).", "Measured on Cu2GeSe3 (tetragonal): heat capacity 148 J/(mol K) (300 K).", "Measured on Cu2GeSe3 (Imm2): standard entropy 223.4 J/(mol K), or 37.23 J/(K·mol of atoms) (298 K, EMF).", "Measured on Cu2GeSe3 (Imm2): standard entropy 233.3 J/(mol K) (298 K, EMF)."], "ground_state": {"method": "r²SCAN", "program": "dft", "energy_above_hull_meV_per_atom": 12, "magnetic_order": "none"}, "notes_on_the_results": {"notes": ["The zone's boundary is listed only where a wave doubles the cell. The softest mode there has 49% of its kinetic energy on Se, 38% on Cu and 13% on Ge. Cu moves furthest.", "It's calculated as a metal, without LO–TO splitting, so if the real crystal has a gap, the top of each band of modes may be too low."]}, "run_times": {"this_property": ["r²SCAN single point, 163 runs: from 29 s (12 atoms, 256 k-points) to 3.7 min (24 atoms, 128 k-points) on 16 vCPUs, summing to 3.7 h.", "phonopy, phonon spectrum and thermal properties from given force constants (12 atoms): 2 s on 4 vCPUs (AMD EPYC).", "phonopy, phonon density of states from given force constants (12 atoms): 1 s on 4 vCPUs (AMD EPYC).", "phonopy, phonon dispersion from given force constants (12 atoms): 1 s on 4 vCPUs (AMD EPYC).", "Together these used 59 vCPU-hours."]}}